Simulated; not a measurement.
{"formula": "Na2PmHoSe4", "space_group": "P2/m", "property": "relaxed structure and formation energy", "method": {"name": "r²SCAN+rVV10", "program": "our DFT code"}, "notes": ["A learned potential took the relaxation's first steps, and DFT finished it. No distortion of lower symmetry was looked for, except any that an order of spins or orbitals brings, so the crystal may be unstable against one.", "The hull is built from a list of measured and predicted phases of these elements, in the same method. Most of those were relaxed by a learned potential and then loosely by DFT, which in a few left the potential's cell as it was.", "The density takes Pm's mass number as 145.", "A label such as Na1 counts that element's sites, in the structure's order.", "The formation energy is relative to bcc Na, double hcp Pm, hcp Ho (taken without spin, though weak 5d moments would lower that metal by about 20 meV per atom in r²SCAN with 4f frozen) and trigonal Se.", "Our list of phases has no other structure of this formula, so none was compared.", "Pm and Ho are calculated as trivalent, with their 4f electrons held in the core, so those moments and levels are left out. Their PAW files are pslibrary's, regenerated with an added f projector that was set by agreement with VASP.", "Holding 4f in the core leaves false steps in formation energy from one lanthanide to the next. The energy above the hull mostly cancels these steps. A frozen 4f shell overstates the lanthanides' contraction. In our r²SCAN tests against measured cells, insulators' volumes were typically 2% too large with Pr or Nd and 1 to 2% too small with Dy to Tm, against 0.5% too large with Y, La or Lu.", "Promethium has no stable isotope, so this crystal is radioactive.", "The gap in r²SCAN+rVV10 is usually too narrow, but the 4f levels that are left out, above all Pr's and Tb's, can really lie inside a wide gap, and make the real one narrower still."], "values": {"formation_energy_eV_per_atom": -1.977, "energy_above_hull_meV_per_atom": 4, "band_gap_eV": 2.1, "gap_is_direct": true, "least_direct_gap_eV": 2.1, "density_g_per_cm3": 5.44, "volume_Å3_per_atom": 25.63, "magnetic_order_without_4f_moments": "none", "dimensions_of_bonding": 3, "is_polar": false, "nearest_neighbours_Å": {"Ho–Se": 2.86, "Pm–Se": 2.92, "Na–Se": 2.98}, "neighbours": {"Na1": "6 Se at 3.04 Å [NaSe₆ octahedron, angles 86 to 94°]", "Na2": "6 Se at 2.98 Å [NaSe₆ octahedron, angles 86 to 94°]", "Pm": "6 Se at 2.92 Å [PmSe₆ octahedron, angles 87 to 93°]", "Ho": "6 Se at 2.86 Å [HoSe₆ octahedron]", "Se1": "1 Ho at 2.86 Å, 2 Pm at 2.92 Å and 3 Na (2 at 2.98 and 1 at 3.04 Å)", "Se2": "2 Ho at 2.86 Å, 1 Pm at 2.92 Å and 3 Na (1 at 2.98 and 2 at 3.04 Å)"}, "lowest_mixture_of_other_formulas": [{"formula": "NaHoSe2", "space_group": "R-3m", "share_of_atoms": 0.5, "formation_energy_eV_per_atom": -1.994, "structure_is_from": "the Materials Project"}, {"formula": "NaPmSe2", "space_group": "R-3m", "share_of_atoms": 0.5, "formation_energy_eV_per_atom": -1.969, "structure_is_by_analogy": true}], "energy_above_that_mixture_meV_per_atom": 4}, "structure": {"cell": {"a": 7.192, "b": 4.15, "c": 7.276, "beta": 109.23}, "sites": [["Na", "1a", 0, 0, 0], ["Na", "1e", 0.5, 0.5, 0], ["Pm", "1f", 0, 0.5, 0.5], ["Ho", "1g", 0.5, 0, 0.5], ["Se", "2m", 0.2529, 0, 0.737], ["Se", "2n", 0.2624, 0.5, 0.2667]], "relaxed_in": "r²SCAN+rVV10", "before_relaxation": {"source": "a calculated one from the Alexandria database", "space_group": "P2/m", "cell": {"a": 7.259, "b": 4.19, "c": 7.421, "beta": 109.04}, "sites": [["Na", "1a", 0, 0, 0], ["Na", "1e", 0.5, 0.5, 0], ["Pm", "1f", 0, 0.5, 0.5], ["Ho", "1g", 0.5, 0, 0.5], ["Se", "2m", 0.2512, 0, 0.7331], ["Se", "2n", 0.263, 0.5, 0.2701]]}}, "notes_on_the_results": {"notes": ["Through its 6 Se, Na1 shares edges with 6 Na, 4 Pm and 2 Ho, and corners with 6 Ho. Through its 6 Se, Na2 shares edges with 6 Na, 2 Pm and 4 Ho, and corners with 6 Pm. Through its 6 Se, Pm shares edges with 6 Na, 2 Pm and 4 Ho, and corners with 6 Na. Through its 6 Se, Ho shares edges with 6 Na, 4 Pm and 2 Ho, and corners with 6 Na.", "No moments survive from a start with parallel spins.", "The band gap is direct, at Γ. The conduction bands are as low at the zone-boundary point k = (0.5, 0.5, −0.5), to within 0.01 eV. Here k is in the reciprocal axes of the conventional cell."], "on_the_method": {"known_error": "On compounds with a large volume per atom in our tests, it missed measured formation enthalpies by 0.06 eV per atom and volumes by 1.7% on average. Its competing phases and elements may have used any of our builds. Put on one zero, their energies agreed within 0.13 meV per atom in nine of ten, but about one magnetic run in fifty ended in another state."}}, "run_times": {"relaxation_and_ground_state": ["The learned potential PET-OMat, first guess at the structure, which DFT may not use (8 atoms): 6 s on 4 vCPUs (AMD EPYC).", "Our DFT code, r²SCAN+rVV10 single point, 2 runs (8 atoms): 20 s (50 k-points, spin-polarised) and 27 s (200 k-points) on 4 vCPUs (Intel Xeon).", "Our DFT code, r²SCAN+rVV10 relaxation (8 atoms, 50 k-points, 6 steps): 24 s on 4 vCPUs (Intel Xeon).", "Our DFT code, r²SCAN+rVV10 single point with band energies (8 atoms, 48 k-points, bands at 114 k-points): 15 s on 16 vCPUs (Intel Xeon).", "Our DFT code, r²SCAN+rVV10 single point with band energies (8 atoms, 48 k-points, bands at 10 k-points): 12 s on 4 vCPUs (Intel Xeon).", "Together these used 9.9 vCPU-minutes."]}}